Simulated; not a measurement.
{"material": "Sb(0001) on In₂O₃(0001) (corundum structure)", "family": "metal films on oxides and halides", "design": {"metal": "Sb(0001)", "substrate": "rh-In2O3(0001)"}, "interface": "Sb(0001) on In₂O₃(0001) (corundum structure)", "metal_structure": "α-arsenic", "model": "A clean film on a clean face, at 0 K. It is strained to a common cell with at least six of its atoms to a layer, and never to a smaller one or a multiple of that, even where the two lattices match, so it usually meets the face at many different sites. The work of adhesion is the work to part them, or twice the metal's surface energy if that is less. The contact angle follows from it by the Young–Dupré equation.", "method": "r²SCAN+rVV10 with PAW at 450 eV, in the DFT code. The learned potential PET-MAD searched for the face's reconstruction and the film's placing, and DFT relaxed the lowest that it found, with the ceramic's lower half held and the film's outer layers rigid. There is no dipole correction. The metal's surface energy is for the film's own strain, by r²SCAN+rVV10, with its own PAW datasets and a smooth cutoff centred on 300 eV. The crystal was strained in the plane as the film is, and its planes' spacing was relaxed. A slab of eight such planes, with one cell in the plane and so no room to reconstruct, was relaxed, and counted from that crystal. With no strain that method gives 0.29 J/m², against 0.30 at 450 eV in the DFT code. Each material's crystal, the ceramic's surface energy and an insulator's band edges were calculated once beforehand, and aren't among this design's timed runs. The crystals and edges are from the DFT code, and a surface energy whose method isn't given above is from the DFT code.", "check_against_measurements": {"summary": "The work of adhesion was compared with published wetting, mostly read at second hand (Harding 1970, Ogino 1973, Li 1992, Gladkikh 2015, and others). Nearly all is of liquid drops, whose works were divided by 0.78, the median ratio of the liquids' measured tensions to the calculated surface energies. On 46 pairs, changes were 0.73 J/m² off, against 0.84 for predicting none, but changes of substrate alone were no better than predicting none, and Fe, Co and Ni on silica came out about 1 J/m² too low. So the least change is supported only for a change of metal. A single contact angle, fitted to all pairs, does better, at 0.60. Pairs that reacted in the laboratory were left out, though some are allowed here, such as Ti on MgO. The angle was not scored, and the height and the barrier are unchecked. Three pairs that were found later, on Y₂O₃ and BaTiO₃, were missed by 0.4 to 0.6 J/m², and leave those figures nearly as they are. Only 16 of the listed crystals were compared, so the rest are unchecked, as are films of Sb, Bi and compounds.", "properties": {"work of adhesion": {"bar": "missed, with an error in a change of 0.73 J/m² where at most 0.45 was allowed, and 73% of signs right where 80% were needed", "least_change_taken_as_resolved": "0.8 J/m²"}}, "failed": {"a work of adhesion's change between two substrates": "an error in a change of 0.68 J/m², against a bar of 0.45 and 0.60 for predicting no change"}}, "warnings": ["A barrier below about 1 eV may be no barrier at all, since r²SCAN's Fermi level stops near its own conduction edge, which lies up to 0.8 eV below HSE06's."], "caution": "Some of these results are doubtful; see the notes after them.", "work_of_adhesion_J_per_m2": 0.45, "work_to_part_J_per_m2": 0.52, "work_to_part_before_sides_relax_J_per_m2": 0.61, "work_to_part_by_PET_MAD_J_per_m2": 0.31, "given_back_as_sides_relax_J_per_m2": {"film": 0.04, "ceramic": 0.05}, "contact_angle_degrees": 0, "metal_surface_energy_J_per_m2": 0.22, "ceramic_surface_energy_mean_of_both_faces_J_per_m2": 1.58, "first_layer_above_highest_ceramic_atom_angstrom": 2.66, "first_layer_to_nearest_ceramic_atom": {"Sb–In": {"least_angstrom": 3.0, "mean_angstrom": 3.44, "film_atoms": 7, "film_atoms_near_the_least": 3, "near_means_within_angstrom": 0.35}, "Sb–O": {"least_angstrom": 3.2, "mean_angstrom": 3.27, "film_atoms": 7, "film_atoms_near_the_least": 7, "near_means_within_angstrom": 0.35}}, "in_the_top_angstrom_of_a_cell_of_the_bare_face": "1 In and 3 O", "area_angstrom2": 104.7, "film_principal_strains": [-0.0398, -0.0398], "angle_as_laid_between_film_shortest_in_plane_bond_and_face_shortest_repeat_degrees": 19.1, "k_mesh": [3, 3, 1], "electron_barrier_with_HSE06_edges_eV": 0.27, "ceramic_HSE06_gap_on_its_mesh_eV": 2.8, "barrier_range_over_the_middle_atoms_eV": 0.27, "barrier_definition": "The bulk's HSE06 conduction edge, lined up on the electrostatic potential at the slab's middle atoms, less the slab's r²SCAN+rVV10 Fermi level. The range is the span of those atoms' line-ups. That span is between single sites of a thin, relaxed slab, and isn't the mean's error. In 173 test designs the innermost atoms alone moved the mean by at most about 0.25 eV.", "bulk_HSE06_and_r2SCAN_edges_seconds_on_16_CPUs": 55, "crystals": ["Sb is indexed in R-3m, with a = 4.328 Å, c = 11.344 Å, as DFT relaxed it. It started from the Crystallography Open Database's entry 9009655, which PET-MAD relaxed first."], "structure_relaxed_by_PET_MAD": {"cell_angstrom": [[5.497, 9.522, 0.0], [-10.995, 0.0, 0.0], [0.0, 0.0, 31.115]], "elements": ["In", "In", "In", "In", "O", "O", "O", "O", "O", "O", "O", "O", "O", "O", "O", "O", "In", "In", "In", "In", "In", "In", "In", "In", "O", "O", "O", "O", "O", "O", "O", "O", "O", "O", "O", "O", "In", "In", "In", "In", "In", "In", "In", "In", "O", "O", "O", "O", "O", "O", "O", "O", "O", "O", "O", "O", "In", "In", "In", "In", "In", "In", "In", "In", "O", "O", "O", "O", "O", "O", "O", "O", "O", "O", "O", "O", "In", "In", "In", "In", "Sb", "Sb", "Sb", "Sb", "Sb", "Sb", "Sb", "Sb", "Sb", "Sb", "Sb", "Sb", "Sb", "Sb", "Sb", "Sb", "Sb", "Sb", "Sb", "Sb", "Sb", "Sb", "Sb", "Sb", "Sb", "Sb", "Sb", "Sb", "Sb", "Sb", "Sb", "Sb", "Sb", "Sb", "Sb", "Sb", "Sb", "Sb", "Sb", "Sb", "Sb", "Sb"], "positions_angstrom": [[-2.75, 1.589, 5.5], [-0.002, 6.35, 5.5], [-8.248, 1.589, 5.5], [-5.499, 6.35, 5.5], [0.769, 1.693, 5.641], [3.518, 6.454, 5.641], [-4.728, 1.693, 5.641], [-1.98, 6.454, 5.641], [0.897, 4.583, 5.643], [3.646, 9.344, 5.643], [-4.6, 4.583, 5.643], [-1.851, 9.344, 5.643], [-1.669, 3.248, 5.644], [1.08, 8.009, 5.644], [-7.166, 3.248, 5.644], [-4.418, 8.009, 5.644], [-5.498, 0.001, 6.588], [-2.749, 4.762, 6.588], [-0.0, 0.001, 6.588], [2.748, 4.762, 6.588], [-0.0, 3.174, 7.047], [2.749, 7.935, 7.047], [-5.497, 3.174, 7.047], [-2.749, 7.935, 7.047], [-0.834, 1.441, 8.082], [1.915, 6.201, 8.082], [-6.331, 1.441, 8.082], [-3.582, 6.201, 8.082], [-3.579, 3.316, 8.079], [-0.83, 8.077, 8.079], [-9.076, 3.316, 8.079], [-6.328, 8.077, 8.079], [-1.084, 4.764, 8.082], [-3.833, 0.003, 8.082], [-6.582, 4.764, 8.082], [-9.33, 0.003, 8.082], [-2.749, 1.587, 8.978], [-0.0, 6.348, 8.978], [-8.246, 1.587, 8.978], [-5.497, 6.348, 8.978], [-5.503, 0.007, 9.626], [-2.752, 4.754, 9.625], [0.0, -0.0, 9.596], [2.757, 4.762, 9.625], [-1.882, 0.148, 10.594], [0.838, 4.896, 10.519], [-7.419, 0.155, 10.546], [-4.67, 4.904, 10.555], [-1.923, 3.02, 10.545], [0.84, 7.802, 10.523], [-7.409, 3.026, 10.556], [-4.684, 7.818, 10.596], [-4.412, 1.592, 10.557], [-1.678, 6.35, 10.521], [-9.923, 1.557, 10.592], [-7.149, 6.346, 10.546], [0.009, 3.174, 11.561], [2.747, 7.939, 11.564], [-5.496, 3.172, 11.594], [-2.749, 7.929, 11.566], [-2.765, 1.609, 12.045], [0.001, 6.348, 11.983], [-8.216, 1.592, 12.046], [-5.503, 6.32, 12.046], [-0.738, 4.654, 12.93], [1.974, 9.434, 13.017], [-6.282, 4.641, 13.036], [-3.503, 9.422, 13.021], [-0.908, 1.778, 13.017], [1.836, 6.553, 12.936], [-6.372, 1.755, 13.036], [-3.655, 6.509, 13.02], [1.69, 3.101, 13.015], [4.413, 7.84, 13.02], [-3.829, 3.122, 13.039], [-1.096, 7.834, 12.939], [-0.011, 9.478, 13.308], [-2.702, 4.767, 13.307], [-5.499, 9.519, 12.992], [-8.27, 4.796, 13.303], [-5.465, 3.195, 15.838], [-4.648, 7.283, 15.888], [-8.539, 5.83, 16.154], [-12.631, 4.544, 16.156], [-3.899, 11.369, 15.893], [-7.818, 9.978, 15.884], [-0.7, 8.73, 16.163], [-7.758, 3.527, 17.612], [-6.969, 7.776, 17.547], [-10.952, 6.366, 17.606], [-4.026, 5.019, 17.607], [-6.235, 11.737, 17.551], [0.909, 10.566, 17.606], [-3.166, 9.116, 17.555], [-3.101, 2.745, 20.323], [-2.316, 6.825, 20.323], [-6.242, 5.465, 20.323], [-10.169, 4.105, 20.323], [-1.53, 10.906, 20.323], [-5.457, 9.546, 20.323], [-9.384, 8.186, 20.323], [-5.457, 3.198, 21.834], [-4.672, 7.279, 21.834], [-8.598, 5.919, 21.834], [-12.525, 4.558, 21.834], [-3.886, 11.36, 21.834], [-7.813, 9.999, 21.834], [-0.745, 8.639, 21.834], [-7.813, 3.652, 24.105], [-7.028, 7.732, 24.105], [-10.954, 6.372, 24.105], [-3.886, 5.012, 24.105], [-6.242, 11.813, 24.105], [0.826, 10.453, 24.105], [-3.101, 9.092, 24.105], [-3.101, 2.745, 25.615], [-2.316, 6.825, 25.615], [-6.242, 5.465, 25.615], [-10.169, 4.105, 25.615], [-1.53, 10.906, 25.615], [-5.457, 9.546, 25.615], [-9.384, 8.186, 25.615]]}, "structure_relaxed_by_DFT": {"cell_angstrom": [[5.497, 9.522, 0.0], [-10.995, 0.0, 0.0], [0.0, 0.0, 31.115]], "elements": ["In", "In", "In", "In", "O", "O", "O", "O", "O", "O", "O", "O", "O", "O", "O", "O", "In", "In", "In", "In", "In", "In", "In", "In", "O", "O", "O", "O", "O", "O", "O", "O", "O", "O", "O", "O", "In", "In", "In", "In", "In", "In", "In", "In", "O", "O", "O", "O", "O", "O", "O", "O", "O", "O", "O", "O", "In", "In", "In", "In", "In", "In", "In", "In", "O", "O", "O", "O", "O", "O", "O", "O", "O", "O", "O", "O", "In", "In", "In", "In", "Sb", "Sb", "Sb", "Sb", "Sb", "Sb", "Sb", "Sb", "Sb", "Sb", "Sb", "Sb", "Sb", "Sb", "Sb", "Sb", "Sb", "Sb", "Sb", "Sb", "Sb", "Sb", "Sb", "Sb", "Sb", "Sb", "Sb", "Sb", "Sb", "Sb", "Sb", "Sb", "Sb", "Sb", "Sb", "Sb", "Sb", "Sb", "Sb", "Sb", "Sb", "Sb"], "positions_angstrom": [[-2.75, 1.589, 5.5], [-0.002, 6.35, 5.5], [-8.248, 1.589, 5.5], [-5.499, 6.35, 5.5], [0.769, 1.693, 5.641], [3.518, 6.454, 5.641], [-4.728, 1.693, 5.641], [-1.98, 6.454, 5.641], [0.897, 4.583, 5.643], [3.646, 9.344, 5.643], [-4.6, 4.583, 5.643], [-1.851, 9.344, 5.643], [-1.669, 3.248, 5.644], [1.08, 8.009, 5.644], [-7.166, 3.248, 5.644], [-4.418, 8.009, 5.644], [-5.498, 0.001, 6.588], [-2.749, 4.762, 6.588], [-0.0, 0.001, 6.588], [2.748, 4.762, 6.588], [-0.0, 3.174, 7.047], [2.749, 7.935, 7.047], [-5.497, 3.174, 7.047], [-2.749, 7.935, 7.047], [-0.834, 1.441, 8.082], [1.915, 6.201, 8.082], [-6.331, 1.441, 8.082], [-3.582, 6.201, 8.082], [-3.579, 3.316, 8.079], [-0.83, 8.077, 8.079], [-9.076, 3.316, 8.079], [-6.328, 8.077, 8.079], [-1.084, 4.764, 8.082], [-3.833, 0.003, 8.082], [-6.582, 4.764, 8.082], [-9.33, 0.003, 8.082], [-2.749, 1.587, 8.978], [0.0, 6.348, 8.978], [-8.246, 1.587, 8.978], [-5.497, 6.348, 8.978], [-5.502, 0.008, 9.631], [-2.753, 4.752, 9.63], [0.0, -0.001, 9.613], [2.758, 4.761, 9.631], [-1.9, 0.151, 10.56], [0.837, 4.894, 10.504], [-7.421, 0.151, 10.533], [-4.673, 4.898, 10.542], [-1.917, 3.02, 10.534], [0.842, 7.799, 10.504], [-7.402, 3.024, 10.541], [-4.677, 7.799, 10.559], [-4.414, 1.598, 10.542], [-1.678, 6.35, 10.506], [-9.913, 1.57, 10.562], [-7.154, 6.351, 10.535], [0.013, 3.173, 11.555], [2.744, 7.946, 11.556], [-5.496, 3.173, 11.593], [-2.754, 7.927, 11.556], [-2.765, 1.607, 12.033], [0.0, 6.35, 11.971], [-8.218, 1.593, 12.033], [-5.504, 6.323, 12.032], [-0.73, 4.654, 12.917], [1.962, 9.434, 12.985], [-6.286, 4.647, 13.017], [-3.501, 9.418, 12.994], [-0.905, 1.782, 12.993], [1.833, 6.562, 12.918], [-6.375, 1.751, 13.016], [-3.651, 6.504, 12.985], [1.695, 3.112, 12.983], [4.409, 7.845, 12.993], [-3.822, 3.125, 13.018], [-1.1, 7.832, 12.917], [-0.019, 9.473, 13.33], [-2.693, 4.769, 13.321], [-5.497, 9.522, 13.116], [-8.273, 4.807, 13.324], [-5.464, 3.193, 15.81], [-4.673, 7.306, 15.904], [-8.545, 5.848, 16.133], [-12.615, 4.539, 16.126], [-3.912, 11.342, 15.905], [-7.795, 9.978, 15.903], [-0.719, 8.718, 16.145], [-7.759, 3.52, 17.575], [-6.981, 7.773, 17.568], [-10.958, 6.363, 17.576], [-4.03, 5.021, 17.569], [-6.234, 11.743, 17.563], [0.906, 10.567, 17.575], [-3.171, 9.112, 17.573], [-3.102, 2.744, 20.265], [-2.316, 6.824, 20.265], [-6.243, 5.464, 20.265], [-10.17, 4.104, 20.265], [-1.531, 10.905, 20.265], [-5.458, 9.545, 20.265], [-9.384, 8.185, 20.265], [-5.458, 3.197, 21.775], [-4.672, 7.278, 21.775], [-8.599, 5.918, 21.775], [-12.526, 4.557, 21.775], [-3.887, 11.358, 21.775], [-7.814, 9.998, 21.775], [-0.746, 8.638, 21.775], [-7.814, 3.651, 24.046], [-7.028, 7.731, 24.046], [-10.955, 6.371, 24.046], [-3.887, 5.011, 24.046], [-6.243, 11.812, 24.046], [0.825, 10.452, 24.046], [-3.102, 9.092, 24.046], [-3.102, 2.744, 25.556], [-2.316, 6.824, 25.556], [-6.243, 5.464, 25.556], [-10.17, 4.104, 25.556], [-1.531, 10.905, 25.556], [-5.458, 9.545, 25.556], [-9.384, 8.185, 25.556]]}, "work_of_adhesion_is_capped": "The calculated work to part is larger than the metal's own work of cohesion, so the work of adhesion is the latter. The work to part is the interface's, and a margin of under about 0.1 J/m² doesn't settle which would break first.", "notes_on_the_results": {"warnings": ["The ceramic's top, from which the height is taken, is at its highest In, and 0.26 Å above the bare face's. Of the atoms in its outer 1 Å, 3 of 4 In have risen by 0.25 to 0.26 Å. The rest have kept their heights within 0.1 Å.", "To fit the cell, the film's area is reduced by over 5%. The metal's surface energy is that strained film's. The comparison with measurements used unstrained ones, so it doesn't test this one.", "The work to part, the contact angle and any cap on the work of adhesion are the strained film's too. A thick film or a drop would shed the strain, and its values would need a less strained cell."]}, "run_times": ["search of a film's placings with PET-MAD (122 atoms): 130 s on 16 vCPUs (AMD EPYC).", "r²SCAN+rVV10 relaxation of a slab, 5 runs (42 to 122 atoms): 31 to 279 s each on 16 vCPUs (AMD EPYC).", "r²SCAN+rVV10 levels of a slab (122 atoms): 119 s on 16 vCPUs (AMD EPYC).", "r²SCAN+rVV10 relaxation of a metal's crystal and slab, 2 runs (2 to 8 atoms): 23 to 34 s each on 16 vCPUs (AMD EPYC, Intel Xeon)."]}